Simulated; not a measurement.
{"formula": "Mn2O(PO4)", "space_group": "C2/c", "property": "Bader charges", "method": {"name": "r²SCAN+U (U = 1.7 eV on Mn), with Bader's analysis of the density", "program": "our DFT code", "known_error": "In our tests on over 100 crystals, our DFT code's and VASP's mean charges of an element differed by 0.01 e in the median, and by about 0.3 e at most, in perchlorates, where our DFT code's match a calculation with all the electrons."}, "notes": ["Sites are numbered by element in the order of the structure's list, and are given only where an element's atoms differ by 0.05 e or more.", "A Bader charge is not an oxidation state: in a salt it's usually smaller, and in an alloy it also counts how the atoms share the space.", "Our own script averages the atoms' charges, and gives any maximum of the density on a bond between two like atoms of a non-metal or metalloid to those atoms.", "The remaining notes are on the crystal's structure and ground state.", "In our tests on oxides, the gap in r²SCAN with a U missed measured ones by 0.5 eV on average, and was about as often too wide as too narrow.", "r²SCAN+U can choose the wrong magnetic order, or give one to a crystal that really has none."], "values": {"mean_charges_e": {"Mn": 1.73, "P": 3.88, "O": -1.47}, "charges_of_unlike_sites_e": {"Mn1": 1.62, "Mn2": 1.84, "O1": -1.17, "O2": -1.56, "O3": -1.57, "O4": -1.53, "O5": -1.53}, "mean_basin_volumes_Å3": {"Mn": 9.5, "P": 2.7, "O": 13.7}}, "structure": {"cell": {"a": 13.101, "b": 6.63, "c": 9.741, "beta": 121.43}, "sites": [["Mn", "8f", 0.0407, 0.2468, 0.481], ["Mn", "8f", 0.1341, 0.1042, 0.8323], ["P", "8f", 0.1816, 0.4157, 0.3109], ["O", "8f", 0.0141, 0.0931, 0.8842], ["O", "8f", 0.0817, 0.4868, 0.1456], ["O", "8f", 0.1348, 0.2277, 0.3541], ["O", "8f", 0.2068, 0.1401, 0.6967], ["O", "8f", 0.2138, 0.4186, 0.9377]], "relaxed_in": "r²SCAN+U (U = 1.7 eV on Mn)", "starting_structure": "a calculated one from the Materials Project"}, "ground_state": {"method": "r²SCAN+U", "program": "our DFT code", "energy_above_hull_meV_per_atom": 5, "magnetic_order": "antiferromagnetic"}, "run_times": {"this_property": ["Our DFT code, r²SCAN+U single point with Bader charges (64 atoms, 72 k-points, spin-polarised): 8.8 min on 16 vCPUs (AMD EPYC)."]}}